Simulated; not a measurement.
{"material": "GaS on Sb₂Te₂Se", "family": "stacked monolayers of unlike semiconductors", "design": {"first": "Sb2Te2Se", "second": "GaS"}, "what": "The band offsets of one monolayer on another. The barrier for an electron is the second sheet's conduction edge less the first's, and for a hole the first's valence edge less the second's. Where a sheet's two faces are of different elements, the one named last faces the other sheet. A polar sheet's free structure may be given either way up. No sheet's stability was tested. Structures are Cartesian, in Å.", "method": "Each free sheet is relaxed in r²SCAN+rVV10 within its structure type, after a rough relaxation in PBEsol. Its band edges against the vacuum are HSE06's, with r²SCAN's shift by spin–orbit coupling. A slightly strained common cell, relaxed in r²SCAN+rVV10, adds the dipole that joining makes. It stands for a twisted or incommensurate stack, on which the spacing and binding depend. The sheets' mixing of states and screening of each other are left out, as are excitons, and an alloy is one ordered cell. All is in VASP, without spin polarisation.", "check_against_measurements": {"summary": "No barrier for electrons was scored against a measurement in this family. Five between dichalcogenides of Mo, W or Pt were missed by 0.07 eV on average (Baranowski 2017, Li 2021, Catanzaro 2023, Zhao 2024, Zhang 2025). The one that was found for another sheet, from MoS₂ into BN, is converted from two measurements for holes that disagree (Xing 2020, Huberich 2026), and the calculation is 1.3 eV under their mean. The barrier for holes failed its check, mostly through doubtful measurements that it missed by up to 2.8 eV, as from WSe₂ into SnS₂ (Zribi 2019). It was 0.4 to 0.5 eV too small into BN from three dichalcogenides (Ulstrup 2019, Sushko 2020, Magorrian 2022), and 0.4 too large from MoSe₂ into PbI₂ (Xiao 2020). From WS₂ into GaS it is 0.97 eV, against 0.58 for stoichiometric GaS and 0.92 for a sulphur-poor film (Lu 2021). The least change below is a guess from those misses. No binding energy was checked.", "properties": {"barrier for electrons": {"bar": "unchecked", "least_change_taken_as_resolved": "0.6 eV"}}, "failed": {"barrier for holes": "an error in a change of 1.12 eV, against a bar of 0.35 and 1.07 for predicting no change, mostly through three doubtful measurements among nine"}}, "first": {"name": "Sb2Te2Se", "formula": "Sb2Te2Se", "structure_type": "five planes, like Bi₂Te₃", "edges_against_the_facing_vacuum_eV": {"r2SCAN": {"valence": -5.104, "conduction": -4.239}, "HSE06": {"valence": -5.261, "conduction": -4.224}, "HSE06_with_spin_orbit_shift": {"valence": -5.204, "conduction": -4.442}}, "edges_in_this_cell's_zone": ["0.13 Å⁻¹ from Γ", "Γ"], "gap_eV": 0.762, "least_direct_gap_eV": 0.949, "vacuum_rise_from_far_to_facing_side_eV": 0.0, "before_relaxing": {"symbols": ["Te", "Sb", "Se", "Sb", "Te"], "cell": [[4.245, 0.0, 0.0], [-2.1225, 3.676278, 0.0], [0.0, 0.0, 18.845763]], "positions": [[0.0, 0.0, 7.0], [0.0, 2.450852, 8.415], [2.1225, 1.225426, 9.422881], [0.0, 0.0, 10.430763], [0.0, 2.450852, 11.845763]]}, "relaxed": {"symbols": ["Te", "Sb", "Se", "Sb", "Te"], "cell": [[4.186684, 0.0, 0.0], [-2.093342, 3.625775, 0.0], [0.0, 0.0, 21.052656]], "positions": [[0.0, 0.0, 7.0], [0.0, 2.417183, 8.733736], [2.093342, 1.208592, 10.526328], [-0.0, 0.0, 12.31892], [0.0, 2.417183, 14.052656]]}}, "second": {"name": "GaS", "formula": "GaS", "structure_type": "like GaSe, with pairs of bonded cations", "edges_against_the_facing_vacuum_eV": {"r2SCAN": {"valence": -6.477, "conduction": -3.628}, "HSE06": {"valence": -6.811, "conduction": -3.51}, "HSE06_with_spin_orbit_shift": {"valence": -6.807, "conduction": -3.509}}, "edges_in_this_cell's_zone": ["0.34 Å⁻¹ from Γ", "M"], "gap_eV": 3.297, "least_direct_gap_eV": 3.82, "vacuum_rise_from_far_to_facing_side_eV": 0.0, "before_relaxing": {"symbols": ["S", "Ga", "Ga", "S"], "cell": [[3.4958, 0.0, 0.0], [-1.7479, 3.027452, 0.0], [0.0, 0.0, 18.517846]], "positions": [[0.0, 2.018301, 7.0], [0.0, 0.0, 8.038923], [0.0, 0.0, 10.478923], [0.0, 2.018301, 11.517846]]}, "relaxed": {"symbols": ["S", "Ga", "Ga", "S"], "cell": [[3.574396, 0.0, 0.0], [-1.787198, 3.095518, 0.0], [0.0, 0.0, 18.595889]], "positions": [[-0.0, 2.063679, 7.0], [-0.0, 0.0, 8.078039], [-0.0, 0.0, 10.51785], [-0.0, 2.063679, 11.595889]]}}, "alignment": "type I, with both carriers lowest in Sb₂Te₂Se", "barriers_from_first_into_second_eV": {"electron": 0.922, "hole": 1.614}, "stack": {"principal_strains": [[-0.0071, -0.0071], [0.0072, 0.0072]], "spacing_A": 3.6, "rigid_binding_meV_per_A2": 13.39, "rise_of_second_sheet_by_the_dipole_eV": -0.011, "before_relaxing": {"symbols": ["Te", "Sb", "Se", "Sb", "Te", "Te", "Sb", "Se", "Sb", "Te", "Te", "Sb", "Se", "Sb", "Te", "S", "Ga", "Ga", "S", "S", "Ga", "Ga", "S", "S", "Ga", "Ga", "S", "S", "Ga", "Ga", "S"], "cell": [[7.200355, 0.0, 0.0], [-3.600177, 6.23569, 0.0], [0.0, 0.0, 29.140545]], "positions": [[-0.0, 4.157126, 7.0], [2.400118, 4.157126, 8.733736], [1.200059, 2.078563, 10.526328], [-0.0, 4.157126, 12.31892], [2.400118, 4.157126, 14.052656], [0.0, 0.0, 7.0], [2.400118, 0.0, 8.733736], [-2.400118, 4.157126, 10.526328], [0.0, 0.0, 12.31892], [2.400118, 0.0, 14.052656], [3.600177, 2.078563, 7.0], [-1.200059, 2.078563, 8.733736], [4.800237, 0.0, 10.526328], [3.600177, 2.078563, 12.31892], [-1.200059, 2.078563, 14.052656], [0.31, 2.248563, 22.140545], [-1.490089, 3.287845, 21.062506], [-1.490089, 3.287845, 18.622695], [0.31, 2.248563, 17.544656], [3.910177, 2.248563, 22.140545], [2.110089, 3.287845, 21.062506], [2.110089, 3.287845, 18.622695], [3.910177, 2.248563, 17.544656], [-1.490089, 5.366408, 22.140545], [0.31, 0.17, 21.062506], [0.31, 0.17, 18.622695], [-1.490089, 5.366408, 17.544656], [2.110089, 5.366408, 22.140545], [3.910177, 0.17, 21.062506], [3.910177, 0.17, 18.622695], [2.110089, 5.366408, 17.544656]]}, "relaxed": {"symbols": ["Te", "Sb", "Se", "Sb", "Te", "Te", "Sb", "Se", "Sb", "Te", "Te", "Sb", "Se", "Sb", "Te", "S", "Ga", "Ga", "S", "S", "Ga", "Ga", "S", "S", "Ga", "Ga", "S", "S", "Ga", "Ga", "S"], "cell": [[7.200355, 0.0, 0.0], [-3.600177, 6.23569, 0.0], [0.0, 0.0, 29.254322]], "positions": [[-0.000106, 4.158893, 7.001], [2.400488, 4.159583, 8.74303], [1.197592, 2.081474, 10.540409], [0.000915, 4.157747, 12.332352], [2.402861, 4.149412, 14.080753], [-3.3e-05, 0.001541, 7.001396], [2.399904, 0.000772, 8.743379], [4.802955, 4.160747, 10.538507], [1e-06, 0.002879, 12.333074], [2.404433, 0.011909, 14.075929], [3.600438, 2.080312, 7.0], [6.000068, 2.080267, 8.742658], [4.800236, -0.00158, 10.539229], [3.599252, 2.080098, 12.337539], [5.993442, 2.079693, 14.084026], [0.31112, 2.248474, 22.253873], [-1.490625, 3.284329, 21.190413], [-1.490716, 3.27942, 18.748923], [0.315962, 2.248426, 17.677721], [3.910257, 2.24812, 22.254322], [2.110076, 3.286853, 21.190071], [2.111574, 3.284937, 18.747669], [3.908582, 2.247539, 17.671706], [-1.48981, 5.364906, 22.252842], [0.309328, 0.169019, 21.190925], [0.309004, 0.168973, 18.750201], [-1.4915, 5.357813, 17.689868], [2.110143, 5.366321, 22.253333], [3.908865, 0.169315, 21.190511], [3.909339, 0.169878, 18.749388], [2.108614, 5.37164, 17.682843]]}}, "run_times": ["r²SCAN+rVV10 relaxation of a free sheet in VASP, on 8×8 k-points (5 atoms): 935 s on 16 vCPUs (AMD EPYC).", "r²SCAN and HSE06 bands of a free sheet in VASP, on 12×12 k-points (5 atoms): 254 s on 16 vCPUs (AMD EPYC).", "r²SCAN bands of a free sheet with spin–orbit coupling in VASP, on 24×24 k-points (5 atoms): 372 s on 16 vCPUs (AMD EPYC).", "r²SCAN+rVV10 relaxation of a free sheet in VASP, on 9×9 k-points (4 atoms): 364 s on 16 vCPUs (AMD EPYC).", "r²SCAN and HSE06 bands of a free sheet in VASP, on 18×18 k-points (4 atoms): 616 s on 16 vCPUs (AMD EPYC).", "r²SCAN bands of a free sheet with spin–orbit coupling in VASP, on 36×36 k-points (4 atoms): 1,015 s on 16 vCPUs (AMD EPYC).", "r²SCAN+rVV10 search for the stack's spacing in VASP, on 3×3 k-points (31 atoms): 4,692 s on 16 vCPUs (AMD EPYC).", "r²SCAN+rVV10 relaxation of the stack in VASP, on 3×3 k-points (31 atoms): 966 s on 16 vCPUs (AMD EPYC).", "r²SCAN+rVV10 energy and dipole of the stack in VASP, on 3×3 k-points (31 atoms): 484 s on 16 vCPUs (AMD EPYC).", "r²SCAN+rVV10 energy and dipole of the stack's lower sheet in VASP, on 3×3 k-points (15 atoms): 173 s on 16 vCPUs (AMD EPYC).", "r²SCAN+rVV10 energy and dipole of the stack's upper sheet in VASP, on 3×3 k-points (16 atoms): 216 s on 16 vCPUs (AMD EPYC)."]}